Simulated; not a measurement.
{"formula": "Ta2Rh6B", "space_group": "Fm-3m", "property": "orbital make-up of the electronic states", "method": {"name": "r²SCAN, with Löwdin's projections of the states", "program": "our DFT code", "known_error": "In our tests on 61 crystals, our DFT code and VASP agreed within 0.05 eV on a centre and 1 point on a share nine times in ten, but another choice of orbitals often changes a share by 10 to 60% of itself, and typically moves a centre by 0.1 eV, or by 0.3 for an early metal's d and 0.7 for a metal's p."}, "notes": ["Our DFT code projects the states on free atoms' orbitals, made orthogonal by Löwdin's method, and our own script averages over energy, so counts and shares are approximate.", "A shell's centre is the mean energy of the middle 80% of its filled states, over all its element's atoms, and its marks are the means around their 10% and 90% points. Its count includes its share of the bonds, so a formally empty shell has one too.", "Energies are from the Fermi level, and states are counted down to −12 eV, or −17 for Ta 5d and B 2p. A shell may have gaps between its marks, so its centre is a mean and needn't be a level. Weight in a distant band can pull a mark far out, and the centre too.", "Densities of states are of both spins, and are converged to about 5%, except beside narrow peaks and in dips. Those at the Fermi level are averaged over about 0.1 eV, so beside a steep edge they take in its tail.", "The rest of the states lies in shells that aren't named, such as most elements' outer s, or in no orbital, as between the atoms. Most metals' empty p shells aren't projected on, so their neighbours' counts and shares take in part of that weight.", "These states are calculated without spin–orbit coupling, which would split Ta 5d."], "structure": {"cell": {"a": 7.904}, "sites": [["Ta", "8c", 0.25, 0.25, 0.25], ["Rh", "24e", 0.2568, 0, 0], ["B", "4a", 0, 0, 0]], "relaxed_in": "r²SCAN", "starting_structure": "a calculated one, made by putting other elements into a structure from the Materials Project or the Crystallography Open Database and relaxing it with the learned potential PET-OMat"}, "values": {"filled_shells": {"Ta 5d": {"electrons_per_atom": 3.6, "centre_eV": -3.59, "lower_mark_eV": -5.8, "upper_mark_eV": -1.5}, "Rh 4d": {"electrons_per_atom": 8.2, "centre_eV": -3.42, "lower_mark_eV": -5.9, "upper_mark_eV": -1.2}, "B 2p": {"electrons_per_atom": 2.4, "centre_eV": -5.6, "lower_mark_eV": -7.0, "upper_mark_eV": -2.2}}, "states_at_the_fermi_level_per_eV_per_atom": 0.53, "mean_states_per_eV_per_atom_in_ranges_from_the_fermi_level": {"−1.5 to 0 eV": 0.53, "−0.3 to 0 eV": 0.63, "0 to 0.3 eV": 0.33, "0 to 1.5 eV": 0.85}, "shares_at_the_fermi_level_percent": {"Rh 4d": 91, "Ta 5d": 5, "B 2p": 1, "the rest": 3}, "states_at_the_fermi_level_per_eV_per_atom_of_its_element": {"Ta 5d": 0.13, "Rh 4d": 0.72, "B 2p": 0.057}}, "ground_state": {"method": "r²SCAN", "program": "our DFT code", "energy_above_hull_meV_per_atom": 3, "magnetic_order": "none"}, "notes_on_the_results": {"notes": ["Within 1.5 eV of the Fermi level the density of states, per eV and atom and averaged over about 0.1 eV, is highest (1.63) at +1.15 eV. Within 1.5 eV of the Fermi level it is lowest (0.15) at +0.40 eV."]}, "run_times": {"this_property": ["Our DFT code, r²SCAN single point with density of states (9 atoms, 8×8×8 k-mesh, 15×15×15 k-mesh for the density of states): 23 s on 4 vCPUs (AMD EPYC)."]}}